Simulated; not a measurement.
{"formula": "Zr3C2As", "space_group": "P6_3/mmc", "property": "Bader charges", "method": {"name": "r²SCAN, with Bader's analysis of the density", "program": "our DFT code", "known_error": "In our tests on over 100 crystals, our DFT code's and VASP's mean charges of an element differed by 0.01 e in the median, and by about 0.3 e at most, in perchlorates, where our DFT code's match a calculation with all the electrons."}, "notes": ["Sites are numbered by element in the order of the structure's list, and are given only where an element's atoms differ by 0.05 e or more.", "A Bader charge is not an oxidation state: in a salt it's usually smaller, and in an alloy it also counts how the atoms share the space.", "Our own script averages the atoms' charges, and gives any maximum of the density on a bond between two like atoms of a non-metal or metalloid to those atoms.", "Electrons between the atoms, as in an electride, count as an atom's unless the density has a maximum there."], "structure": {"cell": {"a": 3.437, "c": 17.953}, "sites": [["Zr", "2a", 0, 0, 0], ["Zr", "4f", "1/3", "2/3", 0.1437], ["C", "4f", "1/3", "2/3", 0.5773], ["As", "2b", 0, 0, 0.25]], "relaxed_in": "r²SCAN", "starting_structure": "a calculated one from the Open Quantum Materials Database"}, "values": {"mean_charges_e": {"Zr": 1.87, "C": -2.11, "As": -1.4}, "charges_of_unlike_sites_e": {"Zr1": 1.94, "Zr2": 1.84}, "mean_basin_volumes_Å3": {"Zr": 12.5, "C": 15.4, "As": 23.6}}, "ground_state": {"method": "r²SCAN", "program": "our DFT code", "energy_above_hull_meV_per_atom": 4, "magnetic_order": "none"}, "run_times": {"this_property": ["Our DFT code, r²SCAN single point with Bader charges (12 atoms, 588 k-points): 21 s on 4 vCPUs (AMD EPYC)."]}}